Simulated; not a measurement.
{"formula": "Cr3Ga4", "space_group": "C2/m", "property": "electric field gradients and quadrupole couplings", "method": {"name": "r²SCAN", "program": "dft", "known_error": "In our tests on 74 crystals, none a known magnet or with a U, 83 quadrupole couplings lay typically 10% from the measured ones, but small ones can be far off, and in four salts with nearly degenerate d orbitals Fe's Mössbauer splittings were mostly 1.6 to 3 times too large."}, "notes": ["The gradients are for atoms at rest. Vzz is the tensor's principal value of largest size. A coupling is the size of eQVzz/h, for the isotope's tabulated quadrupole moment Q (Stone, IAEA, INDC(NDS)-0833, 2021). A site's number counts its element's sites in the structure's order.", "The gradients are those of the magnetic state, whose order, uneven filling of the orbitals or slight distortion can give a site a gradient or an asymmetry that the structure's symmetry forbids. Where it makes a site's atoms differ, the largest is given. An NQR line leaves out the hyperfine field of that order, which would split it.", "The remaining notes are on the crystal's structure and ground state.", "r²SCAN puts the magnetic metals Cr, Fe and Co too low in energy beside many of their compounds, so one that has been made can seem unstable, most of all where that element is among its competing phases.", "r²SCAN can give a metal moments that are too large, or that the real one lacks, and can choose the wrong order.", "r²SCAN's large moments on Cr made several metals' volumes over 5% too large in our tests."], "caution": "Some of these results are doubtful; see the notes after them.", "values": {"sites": {"Cr1": {"Vzz_1e21_V_per_m2": -2.92, "asymmetry": 0.98, "isotope": "53Cr", "quadrupole_coupling_size_MHz": 10.6, "highest_NQR_line_MHz": 6.08}, "Cr2": {"Vzz_1e21_V_per_m2": -1.26, "asymmetry": 0.39, "isotope": "53Cr", "quadrupole_coupling_size_MHz": 4.57, "highest_NQR_line_MHz": 2.34}, "Cr3": {"Vzz_1e21_V_per_m2": 1.89, "asymmetry": 0.71, "isotope": "53Cr", "quadrupole_coupling_size_MHz": 6.87, "highest_NQR_line_MHz": 3.71}, "Cr4": {"Vzz_1e21_V_per_m2": 1.91, "asymmetry": 0.11, "isotope": "53Cr", "quadrupole_coupling_size_MHz": 6.91, "highest_NQR_line_MHz": 3.46}, "Ga1": {"Vzz_1e21_V_per_m2": -8.98, "asymmetry": 0.47, "Vzz_axis": "towards a neighbouring Cr", "isotope": "69Ga", "quadrupole_coupling_size_MHz": 37.1, "highest_NQR_line_MHz": 19.2}, "Ga2": {"Vzz_1e21_V_per_m2": 11.5, "asymmetry": 0.63, "Vzz_axis": "at 88° to its shortest bond (to Cr)", "isotope": "69Ga", "quadrupole_coupling_size_MHz": 47.5, "highest_NQR_line_MHz": 25.3}, "Ga3": {"Vzz_1e21_V_per_m2": 11.3, "asymmetry": 0.14, "Vzz_axis": "at 84° to its shortest bond (to Cr)", "isotope": "69Ga", "quadrupole_coupling_size_MHz": 46.9, "highest_NQR_line_MHz": 23.5}, "Ga4": {"Vzz_1e21_V_per_m2": 10.2, "asymmetry": 0.41, "Vzz_axis": "at 71° to its shortest bond (to Cr)", "isotope": "69Ga", "quadrupole_coupling_size_MHz": 42.2, "highest_NQR_line_MHz": 21.7}}}, "structure": {"cell": {"a": 10.493, "b": 7.911, "c": 8.192, "beta": 106.8}, "sites": [["Cr", "2a", 0, 0, 0], ["Cr", "4i", 0.2344, 0, 0.6443], ["Cr", "4i", 0.5073, 0, 0.6925], ["Cr", "8j", 0.1373, 0.2014, 0.8401], ["Ga", "4i", 0.0494, 0, 0.3497], ["Ga", "4i", 0.2572, 0, 0.1025], ["Ga", "8j", 0.1077, 0.2853, 0.1488], ["Ga", "8j", 0.1408, 0.2989, 0.5335]], "relaxed_in": "r²SCAN", "starting_structure": "a measured one from the Crystallography Open Database"}, "ground_state": {"method": "r²SCAN", "program": "dft", "energy_above_hull_meV_per_atom": 49, "magnetic_order": "antiferromagnetic"}, "notes_on_the_results": {"notes": ["By Löwdin's projections, Ga2's p orbital along the axis of Vzz holds 0.60 electrons, and the two across it 0.86 each on average; Ga3's p orbital along the axis of Vzz holds 0.56 electrons, and the two across it 0.84 each on average; Ga4's p orbital along the axis of Vzz holds 0.58 electrons, and the two across it 0.81 each on average. These counts move charge from anions to cations, so they compare only between sites with like neighbours, and to about 0.03 electron. In our tests such counts followed large changes of a gradient, but not always those of about 10%.", "At Cr1, Cr2, Cr3 and Cr4, a coarser mesh of k-points may change the gradient by up to a quarter, or by 0.04 × 10²¹ V/m² where it is small.", "Where the asymmetry is near 1, Vzz's sign and axis say little.", "The remaining notes are on the crystal's structure and ground state.", "Its volume ends 7% larger than in the measured structure from which it began, which is beyond the usual error."]}, "run_times": {"this_property": ["r²SCAN single point with electric field gradients, 2 runs (42 atoms, spin-polarised): 2.2 min (100 k-points) and 5.8 min (180 k-points) on 16 vCPUs (AMD EPYC).", "r²SCAN single point (42 atoms, 162 k-points, spin-polarised): 7.7 min on 16 vCPUs (AMD EPYC).", "Together these used 4.2 vCPU-hours."]}}